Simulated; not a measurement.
{"formula": "Gd2Si2O7", "space_group": "Pnma", "property": "pair of antisites", "of": {"defect": "Gd and Si on each other's sites", "ends_as": "another defect, in which an exchanged atom lies far from the site that it was given", "charge": 0}, "method": {"name": "r²SCAN supercell, relaxed in a fixed cell", "program": "dft", "known_error": "It wasn't checked against measurement; in seven tests a larger cell changed it by up to 0.34 eV, and may change it by more where the two atoms aren't neighbours or leave their sites."}, "notes": ["Two nearby atoms of unlike elements, from among Gd and Si, were exchanged in an antiferromagnetic supercell of 88 atoms that repeats every 9.7 Å, and all atoms were relaxed in the fixed cell.", "Only the neutral defect was calculated, though in a crystal with a gap a charged one may cost less.", "An element's sites are numbered in the order in which the structure lists them.", "The remaining notes are on the crystal's structure and ground state.", "The gap in r²SCAN is typically 20 to 30% too narrow, by our tests.", "r²SCAN can choose the wrong magnetic order, or give one to a crystal that really has none."], "caution": "Some of these results are doubtful; see the notes after them.", "values": {"energy_to_exchange_two_nearby_atoms_eV": 4.52}, "structure": {"cell": {"a": 13.864, "b": 8.29, "c": 5.066}, "sites": [["Gd", "8d", 0.1255, 0.0082, 0.1617], ["Si", "4c", 0.18, 0.25, 0.6233], ["Si", "4c", 0.461, 0.25, 0.1237], ["O", "4c", 0.0796, 0.25, 0.442], ["O", "4c", 0.1546, 0.25, 0.9328], ["O", "4c", 0.4011, 0.25, 0.8503], ["O", "8d", 0.0471, 0.584, 0.7891], ["O", "8d", 0.2317, 0.0883, 0.5162]], "relaxed_in": "r²SCAN", "starting_structure": "a measured one from the Crystallography Open Database"}, "ground_state": {"method": "r²SCAN", "program": "dft", "energy_above_hull_meV_per_atom": 0, "magnetic_order": "antiferromagnetic", "kind_of_order_is_decided_in_this_method": false}, "notes_on_the_results": {"notes": ["The cheapest pair is Gd–Si2 (3.67 Å), whose exchange takes 4.52 eV.", "The exchanged Si ends 0.8 Å and the exchanged Gd ends 1.1 Å from the site that it was given, so the energy is that of what the swap turns into, and not of a plain pair of antisites. The distances that shorten by 0.4 Å or more, to under 3.6 Å, are 3 O–Si from 2.31 to 1.65 Å, 1 O–Si from 2.42 to 1.67 Å, 1 Gd–O from 3.98 to 2.64 Å, 1 Gd–Si from 3.67 to 3.20 Å, 1 Gd–O from 3.44 to 2.78 Å, 1 Gd–O from 3.98 to 2.91 Å and 16 more, which may include new bonds. Besides, 1 Si, 1 Gd and 2 O move by 0.7 to 1.3 Å.", "The exchanged atoms' moments: Gd +6.8 μB, against +6.9 on its own site. Each is counted in a sphere whose size follows the atom's shortest bond, so part of a change can come from that. The crystal's gap in r²SCAN is 4.96 eV, and the swap leaves 2.0 electrons in it, about 0.3 eV above the valence band, and 9.0 empty states in it, about 4.6 eV above the valence band. Further empty levels lie down to about 0.3 eV under the conduction band, and further filled levels lie up to about 0.2 eV above the valence band.", "A learned potential (PET-OMat) gave DFT its first guesses, and found no other low minimum by pushing the atoms around this pair, leaving aside any in which it goes back. Also relaxed: another Gd–Si2 (3.67 Å) from its first guess, at the same energy; another Gd–Si2 (3.67 Å) from a pushed guess, 0.56 eV higher; Gd–Si2 (3.39 Å), 0.57 eV higher; another Gd–Si2 (3.39 Å), 0.57 eV higher; Gd–Si1 (3.45 Å), 0.63 eV higher; another Gd–Si1 (3.45 Å), 0.63 eV higher. Further pairs were relaxed only with that potential, which puts Gd–Si2 (3.23 Å), Gd–Si2 (3.22 Å), Gd–Si1 (3.47 Å) and 3 more higher, though it can misrank them.", "The remaining notes are on the crystal's structure and ground state.", "The crystal's relaxation began in space group Pna2_1 with 44 atoms in the primitive cell, and ended within 0.03 Å of the higher symmetry of space group Pnma.", "The magnetic order is undecided, since the lowest states are too close to rank with confidence."]}, "run_times": {"this_property": ["The learned potential PET-OMat, relaxations of a supercell with an antisite pair (88 atoms, 12 defect positions): 96 s on 16 vCPUs (Intel Xeon).", "r²SCAN relaxation in a fixed cell, 8 runs (88 atoms, 8 k-points, spin-polarised): from 84 s (6 steps) to 2.4 min (7 steps) on 16 vCPUs (AMD EPYC), summing to 15 min.", "r²SCAN single point, 11 runs (spin-polarised): from 26 s (44 atoms, 16 k-points) to 1.9 min (88 atoms, 16 k-points) on 16 vCPUs (AMD EPYC), summing to 12 min.", "Together these used 7.8 vCPU-hours.", "Its runs, timed or not, include those on the perfect crystal."]}}